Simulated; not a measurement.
{"formula": "Ba5Pt2O9", "space_group": "P321", "property": "point defect", "of": {"defect": "La on Ba's site", "site": ["Ba", "2d", "1/3", "2/3", 0.2466]}, "method": {"name": "DD-RSH-CAM supercell at one k-point, with the atoms held where r²SCAN left them after a search in PBEsol, and corrected for its size", "program": "VASP 6.6.1, with our DFT code for the band gap and the permittivities, and pydefect 0.10.1 for the correction", "known_error": "Seventeen donors' levels were 0.19 eV from measured ones on average, but the six deeper than 0.1 eV were 0.4 off and the worst 1.7."}, "notes": ["Where La has a partly filled d or f shell, its levels are less sure, since its structures and spins come from semilocal functionals, and a hybrid too can misplace such a shell.", "This La has its usual valence at a charge of +1, so at −1 the last electrons may be trapped on the host's atoms beside it. Only the nearest neighbours are listed, so longer bonds may be left out.", "The remaining notes are on the crystal's structure and ground state.", "In our tests on compounds of Rh, Ir, Pd, Pt or Au with oxygen or a halogen, the gap in r²SCAN was typically 30 to 50% narrower than HSE06's, which may itself be too wide.", "With spin–orbit coupling a gap in r²SCAN is usually too narrow, so it needn't be nearer the real one than the gap without."], "caution": "Some of these results are doubtful; see the notes after them.", "values": {"host_band_gap_eV": 5.04, "stable_charges": null, "transition_levels": [{"charges": "+1/-1", "above_valence_band_eV": null, "below_conduction_band_eV": null}]}, "structure": {"cell": {"a": 10.188, "c": 8.926}, "sites": [["Ba", "1a", 0, 0, 0], ["Ba", "2d", "1/3", "2/3", 0.2466], ["Ba", "3e", 0.6339, 0, 0], ["Ba", "3f", 0.6697, 0, 0.5], ["Ba", "6g", 0.0313, 0.3347, 0.7361], ["Pt", "2c", 0, 0, 0.3458], ["Pt", "2d", "1/3", "2/3", 0.5912], ["Pt", "2d", "1/3", "2/3", 0.9001], ["O", "3f", 0.1484, 0, 0.5], ["O", "6g", 0.0069, 0.8329, 0.2215], ["O", "6g", 0.1718, 0.6497, 0.7458], ["O", "6g", 0.1754, 0.4897, 0.0251], ["O", "6g", 0.1764, 0.4938, 0.4664]], "relaxed_in": "r²SCAN", "starting_structure": "a calculated one from the Materials Project"}, "ground_state": {"method": "r²SCAN", "program": "our DFT code", "energy_above_hull_meV_per_atom": 0, "magnetic_order": "none"}, "notes_on_the_results": {"notes": ["Charges from +1 to −1 were calculated, in a supercell of 96 atoms whose images lie 10.2 Å apart. There, at one mean-value k-point, away from Γ, VASP relaxed 14 defect structures with PBEsol, and then, with r²SCAN, the best at each charge that the defect held. A relaxation stops, often at its first step in the second functional, once it is predicted to gain under 4 meV more in the first or 8 meV in the second, and that gain is counted. One that runs out of steps may have up to 50 meV left. The size correction (after Kumagai and Oba) uses a static permittivity of 16.1 to 19.2 by axis. Of three sites it is on the one that is lowest at a charge of +1, by 0.27 and 1.37 eV in PBEsol. Its other charges were started only there, and on another site its levels may differ. Of the five sites that Ba has, only three were calculated.", "VASP then ran DD-RSH-CAM on three of the defect's structures and on the perfect cell, with the atoms held. Those are the states that were stable in r²SCAN or might become so, with any other spin that lay lowest in PBEsol but that neither of the two could hold, and the hybrid hasn't tested any other charge. The valence-band top is the perfect cell's highest level, moved by r²SCAN's step from its k-point to the true top, and the gap of 5.0 eV is DD-RSH-CAM's by our DFT code. These values leave out spin–orbit coupling, which narrows the ground state's gap by 0.12 eV. DD-RSH-CAM's share of exact exchange falls from 100% at short range to 22% at long range, which is the inverse of the crystal's electronic permittivity, and is half way between at 0.4 Å. Where a band edge is made of d levels whose shell isn't full, DD-RSH-CAM's gap can be far too wide: by 1 to 3 eV in the monoxides from MnO to NiO (Liu et al., 2020, J. Phys.: Condens. Matter 32, 015502). In our tests it is 0.7 eV too wide in TiO₂, whose shell is empty, and in LiCoO₂, whose cobalt has no moment, it is 6.5 eV where HSE06 gives 4.2.", "The study in r²SCAN has these doubts. At a charge of −1, but for the move of the conduction-band bottom to HSE06's, electrons are bound hardly more deeply than in the perfect crystal, if at all, and may lie on the host. So that charge isn't counted. Whether a charge more negative than +1 is stable isn't known, since that turns on an energy that this method can't give. The hybrid ran only on its structures, so a level beside a charge of −1 isn't settled here either.", "As the Fermi level rises through the gap, the defect's charge seems to go from +1 to −1. (+1/−1) isn't settled, and came out 3.01 eV above the valence-band top and 2.03 eV below the conduction-band bottom. It takes more than one electron at once, but there the charge 0 lies 0.00 eV higher, so near that a negative U isn't shown.", "Counting from the valence-band top, the study from r²SCAN's energies, in HSE06's gap of 3.7 eV, has (+1/−1) at 2.27 eV. That puts (+1/−1) 1.40 eV below HSE06's conduction-band bottom. Not all of that study's levels are settled.", "At a charge of +1, it has 6 O at 2.40 to 2.42 Å and 2 Pt at 2.98 Å, where Ba had 6 O at 2.59 to 2.62 Å and 2 Pt at 3.08 Å. At a charge of −1, it has 6 O at 2.13 to 2.60 Å and 2 Pt at 2.98 to 3.07 Å, where Ba had 6 O at 2.59 to 2.62 Å and 2 Pt at 3.08 Å, and one O atom has moved 2.2 Å off its site.", "The remaining notes are on the crystal's structure and ground state.", "The ground state's band edges weren't searched for again with spin–orbit coupling, so its gap with that may be too wide."]}, "run_times": {"this_property": ["Our DFT code, r²SCAN DFPT permittivity and Born charges with their ground state (48 atoms, 3×3×3 k-mesh, further k-points of its own for the field's response): 45 s on 16 vCPUs (AMD EPYC).", "Our DFT code, RPA@r²SCAN dielectric matrix at one q-point with its ground state (48 atoms, 1 k-point, 3,347 empty bands, 100 eV screening cutoff): 3.2 min on 16 vCPUs (AMD EPYC).", "Our DFT code, DD-RSH-CAM single point (48 atoms, 18 k-points): 6.7 min on 32 vCPUs (AMD EPYC).", "Our DFT code, DD-RSH-CAM's screened stand-in single point with band energies (48 atoms, 18 k-points, bands at 1 k-point): 7.5 min on 32 vCPUs (AMD EPYC).", "Our DFT code, r²SCAN single point (48 atoms, 18 k-points): 55 s on 4 vCPUs (AMD EPYC).", "Our DFT code, HSE06 single point with band energies (48 atoms, 18 k-points, bands at 1 k-point): 6.2 min on 32 vCPUs (AMD EPYC).", "Our DFT code, r²SCAN single point with band energies (48 atoms, 36 k-points, bands at 4 k-points): 20 s on 16 vCPUs (AMD EPYC).", "Our DFT code, r²SCAN DFPT Γ-point phonons, permittivity and Born charges with their ground state (48 atoms, 3×3×3 k-mesh, further k-points of its own for the field's response): 7.3 min on 16 vCPUs (AMD EPYC).", "pydefect, finite-size charge corrections, 15 runs: 2 to 4 s each on 4 vCPUs, summing to 39 s.", "Its runs, timed or not, include those on the perfect crystal, and the semilocal search for the defect's structures."]}}